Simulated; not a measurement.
{"formula": "EuAl2Cl8", "space_group": "P2/c", "property": "phonon spectrum", "method": {"name": "harmonic phonons by finite displacements in r²SCAN+rVV10", "program": "The DFT code for the forces and phonopy 4.13 for the interpolation, with our own scripts for the force constants and sums", "known_error": "In our tests of r²SCAN on magnetic insulators, mostly with a U, the highest optical frequency at Γ, without any longitudinal shift, was typically 1% from the measured one and at worst 35% (17 crystals), and the entropy, which lacks the spins' part, up to 22% too low (4)."}, "notes": ["The force constants are from frozen waves at 8 distinct wavevectors, on a superlattice that is at least 13 Å across.", "The LO–TO splitting is from Born charges and ε∞ found by perturbation theory with PBEsol+U, on the crystal as relaxed in PBEsol+U, with a U of 8.8 eV on Eu, so the longitudinal modes and the highest frequency are less sure than the rest.", "The optical frequencies at Γ are without the shift of the longitudinal modes.", "The sums over the modes are given whether or not the crystal survives to each temperature, and leave out anharmonicity, thermal expansion and the spins' part.", "An instability between the calculated wavevectors could be missed, as could a weak one to a uniform strain.", "The Debye temperature is that of a Debye spectrum with the same mean frequency, and can lie far from the usual one, which rests on the sound waves.", "The dispersion's lines are in the reciprocal axes of the conventional cell, and run from Γ up to the wave that doubles the primitive cell. A point with * is interpolated, which is least sure for the lowest branches, and can make a real mode imaginary. At ζ = 0 the longitudinal modes have their shift for that direction.", "Wavevectors q are in the reciprocal axes of the conventional cell.", "The remaining notes are on the crystal's structure and ground state.", "r²SCAN can make the volume of a compound of divalent Eu 5% too small.", "r²SCAN puts europium's filled 4f states too high, so the real gap may be much wider than r²SCAN's.", "r²SCAN+rVV10 can choose the wrong magnetic order, or give one to a crystal that really has none."], "caution": "The crystal's structure or ground state is in some doubt; see the notes after the results.", "values": {"has_imaginary_modes": false, "highest_frequency_cm-1": 544, "optical_frequencies_at_gamma_cm-1": [34, 34, 45, 57, 58, 62, 62, 63, 76, 76, 77, 82, 82, 82, 87, 89, 90, 93, 98, 99, 106, 107, 109, 112, 114, 119, 125, 128, 131, 133, 144, 156, 158, 161, 164, 166, 175, 178, 179, 183, 186, 188, 190, 204, 205, 209, 213, 348, 350, 353, 353, 468, 469, 470, 477, 481, 483, 490, 496, 502, 505, 514, 532], "highest_longitudinal_frequency_at_gamma_cm-1": 544, "frequencies_at_zone_boundary_cm-1": {"q = (1/2, 0, 0)": [18, 22, 33, 38, 44, 46, 55, 64, 66, 68, 68, 74, 74, 75, 78, 79, 82, 84, 91, 96, 96, 99, 100, 101, 107, 109, 114, 114, 120, 123, 130, 131, 133, 140, 154, 158, 161, 162, 168, 173, 177, 179, 186, 188, 189, 190, 204, 205, 210, 210, 348, 349, 352, 353, 468, 470, 473, 481, 488, 488, 493, 501, 508, 508, 515, 518], "q = (0, 0, 1/2)": [18, 18, 25, 25, 39, 39, 59, 59, 64, 64, 72, 72, 74, 74, 79, 79, 84, 84, 89, 89, 98, 98, 101, 101, 112, 112, 114, 114, 124, 124, 128, 128, 141, 141, 158, 158, 164, 164, 168, 168, 180, 180, 187, 187, 189, 189, 205, 205, 211, 211, 350, 350, 352, 352, 468, 468, 476, 476, 484, 484, 497, 497, 509, 509, 532, 532], "q = (1/2, 0, 1/2)": [29, 29, 34, 34, 39, 39, 62, 62, 69, 69, 72, 72, 77, 77, 79, 79, 85, 85, 86, 86, 95, 95, 103, 103, 109, 109, 114, 114, 121, 121, 132, 132, 138, 138, 155, 155, 163, 163, 168, 168, 178, 178, 187, 187, 190, 190, 207, 207, 209, 209, 350, 350, 351, 351, 468, 468, 482, 482, 485, 485, 501, 501, 505, 505, 517, 517], "q = (0, 1/2, 0)": [31, 36, 44, 44, 56, 56, 58, 59, 63, 66, 69, 73, 77, 79, 79, 83, 83, 90, 94, 96, 101, 102, 105, 106, 108, 109, 111, 111, 120, 121, 131, 133, 140, 144, 155, 158, 161, 164, 170, 174, 175, 175, 178, 185, 187, 190, 205, 206, 206, 216, 346, 347, 350, 351, 472, 474, 474, 476, 479, 481, 482, 499, 506, 509, 533, 541], "q = (0, 1/2, 1/2)": [36, 36, 40, 40, 52, 52, 57, 57, 62, 62, 78, 78, 81, 81, 82, 82, 87, 87, 96, 96, 98, 98, 106, 106, 108, 108, 112, 112, 120, 120, 132, 132, 141, 141, 156, 156, 161, 161, 172, 172, 176, 176, 182, 182, 188, 188, 205, 205, 212, 212, 348, 348, 349, 349, 472, 472, 477, 477, 479, 479, 489, 489, 508, 508, 538, 538], "q = (1/2, 1/2, 1/2)": [36, 36, 45, 45, 55, 55, 60, 60, 64, 64, 75, 75, 79, 79, 83, 83, 91, 91, 94, 94, 98, 98, 109, 109, 111, 111, 112, 112, 118, 118, 138, 138, 139, 139, 156, 156, 160, 160, 171, 171, 176, 176, 181, 181, 186, 186, 204, 204, 208, 208, 348, 348, 349, 349, 477, 477, 480, 480, 480, 480, 494, 494, 510, 510, 519, 519], "q = (1/2, 1/2, 0)": [41, 45, 47, 50, 52, 55, 58, 61, 62, 65, 69, 70, 74, 80, 84, 85, 86, 89, 94, 95, 97, 103, 108, 109, 110, 110, 113, 113, 116, 122, 136, 137, 138, 140, 157, 159, 160, 161, 172, 174, 174, 177, 177, 185, 185, 186, 203, 206, 208, 209, 346, 347, 350, 351, 472, 473, 475, 486, 488, 488, 490, 496, 503, 515, 518, 518]}, "dispersion_cm-1": {"(ζ, 0, 0)": {"ζ = 0": [0, 0, 0, 34, 34, 45, 57, 59, 62, 63, 63, 76, 76, 77, 81, 82, 82, 87, 90, 92, 93, 98, 99, 106, 107, 109, 112, 114, 119, 125, 128, 131, 133, 144, 156, 158, 161, 164, 167, 175, 178, 179, 185, 187, 188, 190, 204, 209, 211, 213, 348, 349, 353, 353, 468, 469, 473, 477, 481, 490, 491, 496, 502, 514, 514, 532], "ζ = 1/4*": [11, 15, 28, 34, 38, 44, 58, 61, 63, 64, 69, 73, 76, 77, 80, 80, 84, 84, 92, 92, 94, 97, 101, 104, 107, 110, 112, 115, 121, 122, 129, 131, 133, 142, 155, 158, 161, 162, 167, 174, 178, 179, 185, 187, 188, 191, 204, 207, 210, 212, 348, 349, 352, 353, 468, 469, 473, 479, 485, 490, 492, 499, 503, 511, 516, 524], "ζ = 1/2": [18, 22, 33, 38, 44, 46, 55, 64, 66, 68, 68, 74, 74, 75, 78, 79, 82, 84, 91, 96, 96, 99, 100, 101, 107, 109, 114, 114, 120, 123, 130, 131, 133, 140, 154, 158, 161, 162, 168, 173, 177, 179, 186, 188, 189, 190, 204, 205, 210, 210, 348, 349, 352, 353, 468, 470, 473, 481, 488, 488, 493, 501, 508, 508, 515, 518]}, "(0, ζ, 0)": {"ζ = 0": [0, 0, 0, 34, 34, 45, 58, 58, 62, 62, 63, 76, 77, 80, 81, 82, 82, 88, 89, 90, 93, 98, 99, 106, 107, 111, 114, 118, 119, 125, 128, 131, 133, 147, 156, 158, 161, 166, 168, 175, 178, 179, 183, 187, 188, 191, 205, 209, 211, 213, 348, 349, 353, 353, 468, 469, 470, 481, 481, 483, 490, 502, 505, 514, 525, 544], "ζ = 1/4*": [16, 23, 37, 44, 45, 49, 58, 59, 64, 65, 67, 72, 73, 80, 82, 83, 84, 88, 90, 94, 95, 97, 101, 106, 107, 111, 112, 114, 120, 123, 129, 132, 135, 146, 154, 161, 163, 166, 167, 175, 176, 179, 179, 186, 187, 190, 205, 208, 208, 215, 348, 348, 351, 352, 470, 470, 474, 478, 480, 481, 487, 504, 507, 507, 528, 543], "ζ = 1/2": [31, 36, 44, 44, 56, 56, 58, 59, 63, 66, 69, 73, 77, 79, 79, 83, 83, 90, 94, 96, 101, 102, 105, 106, 108, 109, 111, 111, 120, 121, 131, 133, 140, 144, 155, 158, 161, 164, 170, 174, 175, 175, 178, 185, 187, 190, 205, 206, 206, 216, 346, 347, 350, 351, 472, 474, 474, 476, 479, 481, 482, 499, 506, 509, 533, 541]}, "(0, 0, ζ)": {"ζ = 0": [0, 0, 0, 34, 34, 45, 57, 59, 62, 63, 63, 76, 76, 77, 81, 82, 87, 89, 90, 92, 93, 98, 99, 106, 109, 109, 112, 115, 119, 125, 128, 131, 135, 144, 156, 161, 161, 164, 169, 175, 178, 179, 187, 188, 189, 190, 204, 205, 209, 213, 348, 349, 353, 353, 468, 469, 473, 477, 481, 490, 496, 496, 502, 514, 531, 532], "ζ = 1/4*": [9, 12, 23, 30, 32, 45, 59, 59, 61, 63, 68, 73, 76, 77, 80, 82, 85, 86, 86, 91, 96, 99, 99, 104, 109, 111, 112, 115, 121, 125, 128, 130, 137, 143, 156, 160, 163, 164, 168, 172, 180, 180, 186, 187, 189, 189, 204, 205, 210, 213, 349, 350, 352, 353, 468, 468, 474, 477, 482, 487, 496, 497, 504, 512, 531, 533], "ζ = 1/2": [18, 18, 25, 25, 39, 39, 59, 59, 64, 64, 72, 72, 74, 74, 79, 79, 84, 84, 89, 89, 98, 98, 101, 101, 112, 112, 114, 114, 124, 124, 128, 128, 141, 141, 158, 158, 164, 164, 168, 168, 180, 180, 187, 187, 189, 189, 205, 205, 211, 211, 350, 350, 352, 352, 468, 468, 476, 476, 484, 484, 497, 497, 509, 509, 532, 532]}}, "density_of_states": {"bin_width_cm-1": 40, "percent_of_modes": [5, 17, 21, 11, 15, 6, 0, 0, 6, 0, 0, 5, 11, 2]}, "mean_frequency_cm-1": 199, "mean_frequency_by_element_cm-1": {"Eu": 78, "Al": 366, "Cl": 173}, "debye_temperature_of_the_mean_frequency_K": 382, "widest_gap_cm-1": 130, "branch_groups": [{"branches": 34, "range_cm-1": [0, 147], "kinetic_energy_percent": {"Cl": 76, "Eu": 16}}, {"branches": 12, "range_cm-1": [154, 192], "kinetic_energy_percent": {"Cl": 87}}, {"branches": 4, "range_cm-1": [203, 216], "kinetic_energy_percent": {"Cl": 86, "Al": 12}}, {"branches": 4, "range_cm-1": [346, 354], "kinetic_energy_percent": {"Cl": 100}}, {"branches": 12, "range_cm-1": [466, 544], "kinetic_energy_percent": {"Al": 65, "Cl": 35}}], "zero_point_energy_meV_per_atom": 37.1, "vibrational_free_energy_meV_per_atom": {"50 K": 36, "100 K": 31, "200 K": 10, "298 K": -22, "600 K": -159, "1000 K": -399}, "vibrational_entropy_J_per_K_mol_atoms": {"50 K": 5.5, "100 K": 13.9, "200 K": 26.3, "298 K": 34.8, "600 K": 51.3, "1000 K": 63.8}, "isochoric_heat_capacity_J_per_K_mol_atoms": {"50 K": 8.8, "100 K": 15.2, "200 K": 20.3, "298 K": 22.4, "600 K": 24.2, "1000 K": 24.7}, "isochoric_specific_heat_at_298_K_J_per_g_K": 0.503, "mean_on_site_force_constant_N_per_m": {"Eu": 73, "Al": 264, "Cl": 95}, "rms_displacement_along_one_axis_at_298_K_Å": {"Eu": 0.16, "Al": 0.154, "Cl": 0.18}, "rms_displacement_along_one_axis_at_0_K_Å": {"Eu": 0.045, "Al": 0.057, "Cl": 0.066}, "rms_displacement_by_axis_at_298_K_Å": {"Eu": {"a": 0.178, "b": 0.134, "c": 0.165}, "Al": {"a": 0.171, "b": 0.131, "c": 0.159}, "Cl": {"a": 0.189, "b": 0.16, "c": 0.19}}}, "structure": {"cell": {"a": 6.687, "b": 6.927, "c": 12.783, "beta": 92.29}, "sites": [["Eu", "2e", 0, 0.1696, 0.25], ["Al", "4g", 0.1807, 0.2559, 0.9137], ["Cl", "4g", 0.1242, 0.1697, 0.6185], ["Cl", "4g", 0.2645, 0.4924, 0.3278], ["Cl", "4g", 0.2329, 0.327, 0.076], ["Cl", "4g", 0.351, 0.0086, 0.8676]], "relaxed_in": "r²SCAN+rVV10", "starting_structure": "a calculated one from the Materials Project"}, "ground_state": {"method": "r²SCAN+rVV10", "program": "dft", "energy_above_hull_meV_per_atom": 0, "magnetic_order": "ferromagnetic", "kind_of_order_is_decided_in_this_method": false}, "notes_on_the_results": {"notes": ["The zone's boundary is listed only where a wave doubles the cell. The softest mode there has 54% of its kinetic energy on Cl, 36% on Eu and 10% on Al, and moves the atoms mostly along b.", "The forces are those of its calculated ferromagnetic order at 0 K.", "The remaining notes are on the crystal's structure and ground state.", "The magnetic order is undecided, since the lowest states are too close to rank with confidence.", "The gap depends on the order: in r²SCAN+rVV10 and on the same k-points, another state, with opposed spins and no net moment, has a gap that is 0.10 eV wider."]}, "run_times": {"this_property": ["r²SCAN+rVV10 single point, 154 runs (spin-polarised): from 32 s (22 atoms, 64 k-points) to 2.6 min (44 atoms, 32 k-points) on 16 vCPUs, summing to 3.7 h.", "PBEsol+U single point (22 atoms, 18 k-points, spin-polarised): 22 s on 4 vCPUs (AMD EPYC).", "PBEsol+U relaxation, 3 runs (22 atoms, spin-polarised): from 12 s (18 k-points, 2 steps) to 30 s (18 k-points, 10 steps) on 16 vCPUs (AMD EPYC), summing to 71 s.", "PBEsol+U single point with band energies, 2 runs (22 atoms, 60 k-points, spin-polarised): 29 s (bands at 36 k-points) and 38 s (bands at 66 k-points) on 16 vCPUs (AMD EPYC).", "PBEsol+U DFPT permittivity and Born charges with their ground state (22 atoms, 18 k-points, further k-points of its own for the field's response, spin-polarised): 61 s on 16 vCPUs (AMD EPYC).", "phonopy, phonon spectrum and thermal properties from given force constants (22 atoms): 5 s on 4 vCPUs (AMD EPYC).", "phonopy, phonon density of states from given force constants (22 atoms): 3 s on 4 vCPUs (AMD EPYC).", "phonopy, phonon dispersion from given force constants (22 atoms): 1 s on 4 vCPUs (AMD EPYC).", "Together these used 61 vCPU-hours."]}}